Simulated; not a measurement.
{"material": "amorphous SiO₂/largely crystalline HfO₂ with an oxide layer of 75% Nb and 25% B", "family": "dipole layers between amorphous silica and largely crystalline hafnia", "design": {"dopant": "Nb", "codopant": "B", "share": 25}, "added_cations_1e14_per_cm2": {"B": 1.81, "Nb": 5.44}, "method": "Learned potentials made this structure. NEP89 quenched the two films, and PET-MAD relaxed them, and then, with every mass set to 25 u, melted the middle of the stack at 5000 K, held it at 3200 K for 4.5 ps, cooled it to 1400 K in 9 ps and then to 100 K, and relaxed it. r²SCAN at 500 eV (PAW, Γ point, dipole correction) then relaxed it for up to 12 steps, towards 0.12 eV/Å. Atoms tagged 0 stayed where the potentials put them, and those tagged 2 moved as one body. The undoped stacks' and crystalline oxides' values were calculated beforehand in the DFT code, with the same PAW files. A threshold shift is the vacuum step of a blank, which is the same stack with a layer of HfO₂, less this stack's.", "check_against_measurements": "This method missed its check: for six elements, differences between mean shifts were 0.32 V off, where 0.25 was allowed and predicting no change gives 0.44. That supports a large change's direction, and not its size. The other quantities are unchecked. No measured shift was compared for B. No measured shift was compared for Nb.", "limits": "There is no silicon channel, gate metal or fixed charge, and the layer was put at the interface by hand. The potentials have no explicit long-range electrostatics. PET-MAD's energies favour large dipoles more than r²SCAN's do, so it probably exaggerates differences between layers. The slab's free faces can set its gap. The melt's height is fixed by an assumed volume for each oxide, which the added thickness mostly repeats.", "note": "This is one small glass. Its step scatters from glass to glass by 0.6 to 1.2 V, depending on the layer, so only the mean of many is a prediction. A state's shares are as the DFT code divides it among the atoms, and another division would give other shares.", "zero_of_the_shifts": "The blank only adds HfO₂ to HfO₂, which should shift nothing, yet its vacuum step lies 0.26 ± 0.05 V from that of the stack with no layer, for an unknown cause. So the zero of these shifts is unsure by about that much, and those from the blank were mostly more negative than the measured ones. This layer's mean shift is negative from the blank and positive from the stack with no layer, so the calculation doesn't show which way it moves a threshold.", "threshold_shift_of_all_cells_V": {"mean": -0.247, "standard_error": 0.063, "cells": 122, "mean_from_the_stack_with_no_layer": 0.011}, "r2SCAN": {"vacuum_step_hafnia_less_silica_eV": -1.022, "slab_gap_eV": 3.02, "highest_filled_state_shares": {"O": 0.95, "Si": 0.0, "Hf": 0.05, "Nb": 0.0, "B": 0.0}, "lowest_empty_state_shares": {"O": 0.34, "Si": 0.0, "Hf": 0.05, "Nb": 0.61, "B": 0.0}, "threshold_shift_V": -0.653, "largest_force_left_eV_per_angstrom": 0.119, "dopants": {"B": {"effective_coordination_number": 2.93, "oxygen_bond_angstrom": 1.376, "share_of_its_oxygens_on_Si": 0.33, "share_of_its_oxygens_on_Hf": 0.33}, "Nb": {"effective_coordination_number": 4.48, "oxygen_bond_angstrom": 1.901, "share_of_its_oxygens_on_Si": 0.16, "share_of_its_oxygens_on_Hf": 0.64}}, "Si_O_Si_bridges": 44, "oxygens_on_one_Si": 8, "O_O_bonds": 0}, "structure_from_the_learned_potentials": {"cell_angstrom": [10.5, 10.5, 30.0], "elements": "O O O Si O O O Si Si Si O O O O Si O O O O O O O O O O Si Si O O O Si Si O Si O O Si O O O Si Si Si O Si O O Si O O O O O O O O Si O Si O O Si Si O Si O Si Si O Si O O O Hf O O Hf O O Hf O O O Hf O O Hf Hf Hf O O Hf Hf O O O Hf Hf O O O O O O O Hf O Hf Hf Hf O O O O O O O Hf O O Hf O O Hf O Hf O O O Hf Hf O Hf O O O O O O O O Hf Hf O O O Nb O O Nb B O Nb B O O O O Nb Nb O O O Nb O O O O O O", "tags": "10011101101011011000001010011010111000100000101001110010001011000011011122122111111212222111221121222212211112121222111122112111111121211222212111111111111111111111111111", "positions_angstrom": [[8.763, 9.699, 12.698], [8.244, 7.063, 5.451], [1.873, 1.411, 7.27], [2.175, 3.924, 11.569], [2.259, 5.234, 12.603], [2.09, 6.281, 10.495], [1.326, 9.439, 7.539], [7.344, 6.228, 11.118], [10.294, 2.92, 9.859], [7.905, 9.722, 8.746], [7.479, 2.593, 12.488], [9.821, 8.393, 6.729], [8.257, 7.561, 11.24], [1.717, 2.721, 12.585], [4.308, 3.884, 6.659], [10.408, 1.19, 13.751], [5.831, 3.07, 10.479], [9.495, 9.501, 9.076], [7.973, 9.884, 5.536], [5.726, 4.216, 5.936], [7.394, 2.097, 5.803], [3.8, 10.243, 7.764], [9.8, 3.627, 13.094], [7.485, 3.846, 7.852], [7.356, 5.837, 9.565], [7.238, 3.66, 6.24], [0.405, 1.994, 7.019], [1.145, 3.734, 10.301], [5.426, 3.864, 13.209], [1.698, 5.361, 8.006], [5.138, 7.744, 12.139], [2.68, 9.256, 8.387], [3.591, 3.887, 10.855], [2.737, 9.342, 11.428], [10.099, 1.895, 11.117], [7.784, 0.582, 7.865], [1.443, 4.853, 6.476], [3.001, 4.612, 5.965], [5.025, 1.415, 12.46], [8.394, 4.509, 5.461], [8.338, 4.94, 8.71], [3.43, 1.327, 7.66], [1.965, 6.646, 8.945], [0.536, 7.417, 9.002], [7.713, 9.019, 11.669], [4.382, 4.26, 8.263], [9.221, 4.122, 9.778], [0.031, 8.687, 8.132], [7.431, 8.528, 7.708], [2.266, 9.641, 9.913], [4.211, 8.676, 11.239], [6.392, 8.673, 12.608], [0.649, 3.451, 6.383], [0.347, 5.81, 5.672], [7.276, 9.773, 10.265], [4.195, 2.248, 6.572], [9.213, 5.822, 5.987], [9.158, 5.789, 7.614], [5.886, 2.748, 12.111], [9.852, 1.128, 6.139], [4.4, 7.107, 13.448], [0.118, 2.304, 12.619], [8.248, 0.815, 6.312], [3.086, 7.684, 8.326], [8.273, 8.459, 6.292], [10.147, 2.132, 8.415], [1.546, 6.61, 12.01], [4.45, 3.303, 9.624], [3.798, 1.894, 9.132], [8.207, 3.912, 13.132], [1.914, 8.163, 12.207], [5.759, 6.511, 11.335], [9.132, 1.109, 22.273], [5.209, 9.945, 22.974], [7.509, 3.547, 19.555], [3.935, 2.803, 24.172], [5.408, 6.266, 22.661], [7.44, 9.984, 14.659], [9.497, 8.005, 21.923], [3.388, 4.657, 20.096], [9.938, 7.053, 17.543], [7.237, 6.025, 18.562], [7.372, 1.116, 18.762], [2.828, 7.828, 23.918], [4.54, 9.701, 14.273], [1.04, 4.479, 22.478], [5.302, 2.733, 22.631], [7.762, 1.066, 23.81], [0.371, 6.475, 22.461], [5.828, 9.838, 16.906], [6.64, 2.834, 16.878], [5.998, 8.843, 15.359], [2.588, 4.482, 23.781], [3.389, 9.783, 24.367], [8.951, 3.992, 21.976], [7.248, 6.764, 21.626], [10.47, 2.677, 22.738], [3.566, 0.984, 20.218], [6.007, 8.214, 23.463], [6.857, 6.053, 24.159], [3.794, 4.386, 22.136], [6.322, 4.451, 22.254], [1.718, 8.167, 18.699], [8.722, 9.587, 23.772], [1.134, 8.424, 23.009], [0.877, 6.34, 19.005], [5.175, 8.091, 18.774], [8.208, 5.516, 16.277], [7.984, 5.308, 20.369], [7.983, 7.688, 23.333], [0.219, 9.868, 17.193], [9.131, 2.736, 24.291], [5.08, 9.75, 20.688], [1.457, 2.812, 24.344], [1.558, 6.237, 24.222], [1.112, 0.82, 22.803], [6.135, 5.422, 16.236], [6.189, 9.901, 18.845], [2.193, 0.832, 18.502], [4.826, 6.147, 20.591], [10.219, 9.916, 22.21], [3.862, 7.856, 22.26], [4.656, 4.265, 18.473], [5.598, 3.68, 15.21], [6.146, 0.123, 24.549], [5.285, 6.21, 17.973], [4.378, 7.36, 16.169], [9.048, 1.26, 16.306], [2.143, 0.22, 14.956], [3.643, 7.885, 20.154], [1.248, 2.656, 18.329], [7.685, 4.17, 14.671], [7.894, 4.379, 23.657], [10.234, 10.006, 20.199], [6.425, 1.004, 22.245], [1.952, 6.437, 20.81], [10.028, 2.054, 18.905], [6.656, 2.818, 24.14], [9.287, 6.112, 23.669], [3.812, 1.006, 22.296], [4.013, 6.094, 24.18], [5.896, 2.684, 18.832], [2.687, 1.202, 23.942], [7.656, 7.632, 16.022], [8.126, 9.119, 18.288], [9.639, 6.082, 14.956], [9.119, 8.582, 16.898], [4.802, 0.936, 18.673], [2.374, 2.72, 20.129], [3.366, 6.437, 14.895], [0.2, 6.408, 14.219], [9.905, 5.903, 20.269], [0.463, 0.651, 15.486], [8.625, 9.731, 14.078], [3.29, 6.338, 18.716], [1.041, 2.179, 16.388], [4.873, 2.677, 20.584], [4.373, 2.042, 15.055], [3.78, 0.766, 13.819], [1.082, 9.878, 18.99], [1.472, 6.675, 14.842], [2.472, 9.732, 20.452], [3.755, 4.75, 15.33], [8.525, 2.292, 17.67], [0.135, 6.516, 12.834], [1.581, 4.577, 18.583], [9.152, 4.084, 17.265], [7.877, 5.183, 12.197], [9.674, 9.421, 14.966], [2.656, 0.156, 12.31]]}, "structure_after_r2SCAN": {"cell_angstrom": [10.5, 10.5, 30.0], "elements": "O O O Si O O O Si Si Si O O O O Si O O O O O O O O O O Si Si O O O Si Si O Si O O Si O O O Si Si Si O Si O O Si O O O O O O O O Si O Si O O Si Si O Si O Si Si O Si O O O Hf O O Hf O O Hf O O O Hf O O Hf Hf Hf O O Hf Hf O O O Hf Hf O O O O O O O Hf O Hf Hf Hf O O O O O O O Hf O O Hf O O Hf O Hf O O O Hf Hf O Hf O O O O O O O O Hf Hf O O O Nb O O Nb B O Nb B O O O O Nb Nb O O O Nb O O O O O O", "tags": "10011101101011011000001010011010111000100000101001110010001011000011011122122111111212222111221121222212211112121222111122112111111121211222212111111111111111111111111111", "positions_angstrom": [[8.722, 9.783, 12.587], [8.244, 7.063, 5.451], [1.873, 1.411, 7.27], [2.165, 3.964, 11.554], [2.226, 5.282, 12.589], [2.114, 6.296, 10.488], [1.326, 9.439, 7.539], [7.311, 6.28, 11.052], [10.297, 2.943, 9.839], [7.905, 9.722, 8.746], [7.465, 2.643, 12.441], [9.821, 8.393, 6.729], [8.229, 7.608, 11.17], [1.696, 2.774, 12.581], [4.308, 3.884, 6.659], [10.306, 1.245, 13.663], [5.848, 3.119, 10.414], [9.495, 9.501, 9.076], [7.973, 9.884, 5.536], [5.726, 4.216, 5.936], [7.394, 2.097, 5.803], [3.8, 10.243, 7.764], [9.78, 3.708, 13.018], [7.485, 3.846, 7.852], [7.338, 5.857, 9.514], [7.238, 3.66, 6.24], [0.405, 1.994, 7.019], [1.146, 3.764, 10.28], [5.402, 3.944, 13.092], [1.698, 5.361, 8.006], [5.109, 7.796, 12.073], [2.68, 9.256, 8.387], [3.584, 3.897, 10.848], [2.709, 9.399, 11.405], [10.098, 1.921, 11.084], [7.784, 0.582, 7.865], [1.443, 4.853, 6.476], [3.001, 4.612, 5.965], [4.978, 1.487, 12.356], [8.394, 4.509, 5.461], [8.338, 4.94, 8.71], [3.43, 1.327, 7.66], [1.965, 6.646, 8.945], [0.536, 7.417, 9.002], [7.677, 9.054, 11.614], [4.382, 4.26, 8.263], [9.23, 4.146, 9.777], [0.031, 8.687, 8.132], [7.431, 8.528, 7.708], [2.224, 9.652, 9.89], [4.198, 8.772, 11.21], [6.382, 8.683, 12.59], [0.649, 3.451, 6.383], [0.347, 5.81, 5.672], [7.216, 9.8, 10.223], [4.195, 2.248, 6.572], [9.213, 5.822, 5.987], [9.158, 5.789, 7.614], [5.879, 2.796, 12.042], [9.852, 1.128, 6.139], [4.371, 7.132, 13.351], [0.089, 2.372, 12.575], [8.248, 0.815, 6.312], [3.086, 7.684, 8.326], [8.273, 8.459, 6.292], [10.147, 2.132, 8.415], [1.52, 6.656, 11.973], [4.442, 3.31, 9.614], [3.798, 1.894, 9.132], [8.182, 3.976, 13.068], [1.918, 8.2, 12.192], [5.729, 6.595, 11.226], [8.989, 1.343, 22.037], [5.066, 10.18, 22.738], [7.459, 3.744, 19.347], [3.792, 3.037, 23.936], [5.265, 6.5, 22.425], [7.393, 10.184, 14.528], [9.35, 8.241, 21.692], [3.278, 4.846, 19.861], [9.841, 7.218, 17.375], [7.174, 6.19, 18.298], [7.29, 1.304, 18.616], [2.685, 8.063, 23.682], [4.461, 9.797, 14.096], [0.897, 4.713, 22.242], [5.159, 2.967, 22.395], [7.619, 1.3, 23.573], [0.228, 6.709, 22.225], [5.728, 9.993, 16.682], [6.59, 3.011, 16.716], [5.96, 8.98, 15.151], [2.445, 4.716, 23.545], [3.246, 10.018, 24.13], [8.811, 4.235, 21.742], [7.118, 6.984, 21.381], [10.327, 2.911, 22.502], [3.479, 1.2, 19.975], [5.865, 8.448, 23.227], [6.714, 6.288, 23.923], [3.652, 4.62, 21.9], [6.18, 4.686, 22.018], [1.647, 8.388, 18.502], [8.579, 9.821, 23.536], [0.991, 8.658, 22.772], [0.796, 6.555, 18.799], [5.074, 8.285, 18.568], [8.123, 5.657, 16.185], [7.892, 5.528, 20.164], [7.84, 7.922, 23.097], [0.148, 9.999, 17.02], [8.988, 2.97, 24.055], [4.957, 9.976, 20.456], [1.314, 3.046, 24.107], [1.416, 6.472, 23.986], [0.969, 1.054, 22.567], [6.053, 5.599, 16.026], [6.085, 10.091, 18.614], [2.123, 1.04, 18.268], [4.704, 6.359, 20.348], [10.077, 10.15, 21.974], [3.719, 8.09, 22.024], [4.581, 4.466, 18.255], [5.542, 3.818, 15.086], [6.003, 0.357, 24.313], [5.18, 6.408, 17.763], [4.284, 7.509, 16.011], [8.98, 1.365, 16.198], [2.094, 0.324, 14.871], [3.513, 8.093, 19.921], [1.155, 2.866, 18.101], [7.653, 4.254, 14.588], [7.751, 4.614, 23.42], [10.11, 10.186, 19.975], [6.282, 1.239, 22.009], [1.837, 6.678, 20.598], [10.002, 2.153, 18.731], [6.513, 3.053, 23.903], [9.144, 6.346, 23.433], [3.669, 1.241, 22.059], [3.87, 6.328, 23.944], [5.833, 2.895, 18.652], [2.545, 1.436, 23.706], [7.579, 7.778, 15.83], [8.019, 9.3, 18.1], [9.554, 6.209, 14.848], [9.018, 8.744, 16.72], [4.735, 1.154, 18.44], [2.261, 2.916, 19.904], [3.285, 6.519, 14.786], [0.127, 6.496, 14.121], [9.796, 6.135, 20.052], [0.415, 0.768, 15.395], [8.573, 9.87, 13.96], [3.173, 6.532, 18.479], [0.962, 2.371, 16.162], [4.744, 2.916, 20.352], [4.334, 2.155, 14.939], [3.705, 0.887, 13.722], [1.001, 10.106, 18.816], [1.393, 6.766, 14.738], [2.354, 9.97, 20.258], [3.667, 4.843, 15.254], [8.466, 2.436, 17.536], [0.081, 6.567, 12.727], [1.48, 4.779, 18.409], [9.127, 4.22, 17.124], [7.837, 5.241, 12.132], [9.611, 9.523, 14.832], [2.579, 0.247, 12.221]]}, "run_times": ["melt and quench of 2 cells with the learned potential PET-MAD, 64 runs (170 atoms): 2,084 to 5,626 s each on 4 vCPUs (AMD EPYC, Intel Xeon).", "r²SCAN relaxation, 126 runs (170 atoms): 123 to 1,141 s each on 16 vCPUs (AMD EPYC, Intel Xeon).", "HSE06 single point, 4 runs (170 atoms): 560 to 1,243 s each on 16 vCPUs (Intel Xeon)."]}